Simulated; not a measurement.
{"formula": "Nd7MnBr12", "space_group": "R-3", "property": "relaxed structure and formation energy", "method": {"name": "r²SCAN+rVV10", "program": "our DFT code"}, "notes": ["A learned potential took the relaxation's first steps, and DFT finished it. No distortion of lower symmetry was looked for, except any that an order of spins or orbitals brings, so the crystal may be unstable against one.", "The hull is built from a list of measured and predicted phases of these elements, in the same method. Most of those were relaxed by a learned potential and then loosely by DFT, which in a few left the potential's cell as it was.", "A label such as Nd1 counts that element's sites, in the structure's order.", "Our list of phases has no other structure of this formula, so none was compared.", "Nd is calculated as trivalent, with its 4f electrons held in the core, so their moment and levels are left out. Its PAW file is pslibrary's, regenerated with an added f projector that was set by agreement with VASP.", "Its gap is called direct or indirect in the zone of the magnetic cell, which is twice as large as the crystal's primitive cell and folds its bands.", "Without a U, the gap in r²SCAN+rVV10 of a compound with moments on an open d shell can be several times too narrow.", "r²SCAN+rVV10 can choose the wrong magnetic order, or give one to a crystal that really has none."], "caution": "Some of these results are doubtful; see the notes after them.", "structure": {"cell": {"a": 15.002, "c": 10.356}, "sites": [["Nd", "3a", 0, 0, 0], ["Nd", "18f", 0.0463, 0.1696, 0.3478], ["Mn", "3b", 0, 0, 0.5], ["Br", "18f", 0.02, 0.5883, 0.1634], ["Br", "18f", 0.0495, 0.1806, 0.843]], "relaxed_in": "r²SCAN+rVV10", "before_relaxation": {"source": "a calculated one from the Alexandria database", "space_group": "R-3", "cell": {"a": 15.289, "c": 10.773}, "sites": [["Nd", "3a", 0, 0, 0], ["Nd", "18f", 0.0417, 0.1633, 0.3587], ["Mn", "3b", 0, 0, 0.5], ["Br", "18f", 0.0236, 0.5845, 0.1599], ["Br", "18f", 0.0446, 0.1692, 0.8356]]}}, "values": {"formation_energy_eV_per_atom": -1.749, "energy_above_hull_meV_per_atom": 36, "band_gap_eV": 0.22, "gap_is_direct": false, "least_direct_gap_eV": 0.23, "density_g_per_cm3": 4.99, "volume_Å3_per_atom": 33.64, "magnetic_order_without_4f_moments": "antiferromagnetic", "kind_of_order_is_decided_in_this_method": false, "net_moment_without_4f_moments_μB_per_formula_unit": 0.0, "dimensions_of_bonding": 3, "is_polar": false, "nearest_neighbours_Å": {"Nd–Mn": 2.77, "Nd–Br": 2.92}, "neighbours": {"Nd1": "6 Br at 2.92 Å [NdBr₆ octahedron]", "Nd2": "1 Mn at 2.77 Å, 5 Br at 2.98 to 3.08 Å and 4 Nd (2 at 3.89 and 2 at 3.94 Å)", "Mn": "6 Nd at 2.77 Å [octahedron]", "Br1": "3 Nd (1 at 2.98, 1 at 2.99 and 1 at 3.07 Å)", "Br2": "3 Nd (1 at 2.92, 1 at 3.07 and 1 at 3.08 Å)"}, "lowest_mixture_of_other_formulas": [{"formula": "NdBr2", "space_group": "P6_3/mmc", "share_of_atoms": 0.54, "formation_energy_eV_per_atom": -1.977, "structure_is_by_analogy": true}, {"formula": "Nd2Br3", "space_group": "C2/m", "share_of_atoms": 0.4, "formation_energy_eV_per_atom": -1.79, "structure_is_by_analogy": true}, {"formula": "NdMn5", "space_group": "Amm2", "share_of_atoms": 0.06, "formation_energy_eV_per_atom": -0.03, "structure_is_by_analogy": true}], "energy_above_that_mixture_meV_per_atom": 36}, "notes_on_the_results": {"notes": ["Its opposed spins lie so far apart that its lead over parallel ones probably comes from another filling of the orbitals, and not from their coupling, so the kind of order isn't decided.", "Through its 6 Br, Nd1 shares edges with 6 Nd. Through its 5 Br, Nd2 shares edges with 2 Nd, and corners with 6 Nd (Nd–Br–Nd 80 to 175°). That count leaves out Mn.", "The formation energy is relative to double hcp Nd, antiferromagnetic δ-Mn (lower in r²SCAN+rVV10 than its usual form) and solid Br₂.", "Holding 4f in the core leaves false steps in formation energy from one lanthanide to the next. The energy above the hull mostly cancels these steps. A frozen 4f shell overstates the lanthanides' contraction. In our r²SCAN tests against measured cells, insulators' volumes were typically 2% too large with Pr or Nd and 1 to 2% too small with Dy to Tm, against 0.5% too large with Y, La or Lu. Nd is really divalent in salts such as its diiodide, but is held trivalent here. So this crystal may really lie above a mixture that holds Nd²⁺."], "on_the_method": {"known_error": "On compounds with a large volume per atom in our tests, it missed measured formation enthalpies by 0.06 eV per atom and volumes by 1.7% on average. Its competing phases and elements may have used any of our builds. Put on one zero, their energies agreed within 0.13 meV per atom in nine of ten, but about one magnetic run in fifty ended in another state."}}, "run_times": {"relaxation_and_ground_state": ["The learned potential PET-OMat, first guess at the structure, which DFT may not use (20 atoms): 8 s on 4 vCPUs (AMD EPYC).", "Our DFT code, r²SCAN+rVV10 single point, 12 runs (spin-polarised): from 5 s (20 atoms, 28 k-points, light settings) to 36 s (40 atoms, 81 k-points) on 16 vCPUs (AMD EPYC), summing to 2.9 min.", "Our DFT code, r²SCAN+rVV10 relaxation (20 atoms, 3×3×3 k-mesh, spin-polarised, 8 steps): 18 s on 16 vCPUs (AMD EPYC).", "Our DFT code, r²SCAN+rVV10 single point with band energies, 3 runs (40 atoms, 81 k-points, spin-polarised): from 67 s (bands at 36 k-points) to 90 s (bands at 51 k-points) on 16 vCPUs (AMD EPYC), summing to 3.9 min.", "Together these used 1.9 vCPU-hours."]}}